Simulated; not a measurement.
{"formula": "CaGa2S4", "space_group": "Fddd", "property": "point defect", "of": {"defect": "Ga vacancy", "site": ["Ga", "32h", 0.0861, 0.3043, 0.2498]}, "method": {"name": "r²SCAN supercell at one k-point, searched from several starting structures in PBEsol, corrected for its size, and set against HSE06's band edges", "program": "VASP 6.6.1, with our DFT code for the band edges and the permittivity, and pydefect 0.10.1 for the correction", "known_error": "This sort of defect wasn't checked systematically, but donors' levels deeper than 0.1 eV were 0.4 eV from measured ones on average, and anion vacancies' 0.6 eV, and localised holes were up to 0.8 eV too deep; formation energies were 0.5 eV off for Schottky and Frenkel pairs, nearly all in halides, and a like calculation of neutral oxygen vacancies was 0.8 eV off."}, "notes": ["At a charge of −1 or above, the vacancy's holes can bond the anions around it in many ways. So further starting structures brought those anions together, or moved one towards the empty site. The most promising new structures, if any, were also relaxed in r²SCAN, and count where it finds them clearly lower. A still lower one isn't ruled out.", "The remaining notes are on the crystal's structure and ground state.", "The gap in r²SCAN is typically 20 to 30% too narrow, by our tests."], "caution": "Some of these results are doubtful; see the notes after them.", "values": {"host_band_gap_eV": 3.95, "stable_charges": [3, 1, -1, -2, -3], "further_charges_may_be_stable": true, "transition_levels": [{"charges": "+3/+1", "above_valence_band_eV": 0.64, "below_conduction_band_eV": 3.31}, {"charges": "+1/-1", "above_valence_band_eV": 1.66, "below_conduction_band_eV": 2.29}, {"charges": "-1/-2", "above_valence_band_eV": null, "below_conduction_band_eV": null}, {"charges": "-2/-3", "above_valence_band_eV": 2.23, "below_conduction_band_eV": 1.72, "kind": "hole localised at the defect"}], "formation_energy_with_fermi_level_at_valence_band_top_eV": {"+3": -0.47, "+2": 0.25, "+1": 0.8, "0": 2.7, "-1": 4.11, "-2": 5.87, "-3": 8.1}, "formation_energy_with_fermi_level_in_mid_gap_eV": 1.92, "growth_for_these_energies": {"favours_the_defect": "most", "chemical_potentials_from_elements_at_0_K_eV": {"Ga": -2.16}, "in_equilibrium_with": ["elemental S", "solid CaS from the Materials Project"]}, "opposite_growth": {"chemical_potentials_from_elements_at_0_K_eV": {"Ga": -0.35}, "in_equilibrium_with": ["solid CaS from the Materials Project", "solid GaS from the Materials Project"], "adds_to_formation_energy_eV": 1.8}, "unpaired_electrons": {"+3": 0, "+1": 0, "-1": 0, "-2": 1, "-3": 0}, "capture_of_a_carrier": {"charge_before": 1, "captures": "electron", "zero_phonon_line_eV": 2.05, "relaxation_energy_eV": 1.32, "mean_phonon_energy_meV": 25, "huang_rhys_factor": 52.0, "classical_barrier_to_nonradiative_capture_eV": 0.1, "emission_peak_if_radiative_eV": 0.73, "emission_width_at_300_K_eV": 0.64}}, "structure": {"origin_choice": 2, "cell": {"a": 12.15, "b": 20.129, "c": 20.23}, "sites": [["Ca", "8a", 0.125, 0.125, 0.125], ["Ca", "8b", 0.125, 0.125, 0.625], ["Ca", "16g", 0.125, 0.125, 0.3728], ["Ga", "32h", 0.0861, 0.3043, 0.2498], ["Ga", "32h", 0.1243, 0.2617, 0.7507], ["S", "32h", 0.0008, 0.3439, 0.4986], ["S", "32h", 0.0015, 0.2502, 0.6653], ["S", "32h", 0.0014, 0.0002, 0.9147], ["S", "32h", 0.0158, 0.0814, 0.7512]], "relaxed_in": "r²SCAN", "starting_structure": "a calculated one from the Materials Project"}, "ground_state": {"method": "r²SCAN", "program": "our DFT code", "energy_above_hull_meV_per_atom": 0, "magnetic_order": "none"}, "notes_on_the_results": {"notes": ["Charges from +3 to −3 were calculated, in a supercell of 56 atoms whose images lie 11.8 Å apart. There, at one mean-value k-point, away from Γ, VASP relaxed 54 defect structures with PBEsol, and then, with r²SCAN, the best at each charge that the defect held. A relaxation stops, often at its first step in the second functional, once it is predicted to gain under 4 meV more in the first or 8 meV in the second, and that gain is counted. One that runs out of steps may have up to 50 meV left. The size correction (after Kumagai and Oba) uses a static permittivity of 8.9 to 11.3 by axis. Of two sites it is on the one that is lowest at a charge of −3, by 0.16 eV in PBEsol. Its other charges were started only there, and on another site its levels may differ.", "Aligned by the mean electrostatic potential, HSE06's valence-band top lies 0.39 eV below r²SCAN's, and its conduction-band bottom 0.34 eV above r²SCAN's, whose gap is 3.22 eV with the supercell's settings. Unless it is said below, a deep level stays put while those edges move, so its depth changes by that edge's shift.", "The level (+3/+1) takes more than one electron at once, but there the charge +2 lies 0.08 eV higher, so near that a negative U isn't shown. The level (+1/−1) takes more than one electron at once (negative U), and there the charge 0 lies 0.24 eV higher. The level (−1/−2) isn't settled, since if the localised hole comes out too deep, it comes out too near the valence band. The crossing (−1/−3) doesn't depend on that, and lies 2.00 eV above the valence-band top. At the level (−2/−3) the hole is localised on a single S (one with 2 Ca and 1 Ga neighbours). Its energy is taken from the orbital that it empties, in the distorted cell with that orbital filled, since r²SCAN would spread it out, and moves with the valence-band top from r²SCAN to HSE06.", "At a charge of −3, its 4 nearest S (at first 2.25 to 2.30 Å away) move by up to 0.3 Å outwards. At a charge of −1, one S atom nearby moves 1.2 Å towards the site, and then has 1 S at 2.10 Å and 1 Ga at 2.48 Å. At a charge of +1, one S atom nearby moves 2.2 Å, into the empty site, and then has 2 S at 2.07 Å. At a charge of +3, one S atom nearby moves 2.1 Å, into the empty site, and then has 2 S at 2.06 to 2.10 Å, and 5 atoms have between them formed 3 S–S bonds of 2.06 to 2.11 Å. At a charge of −2 the defect has the localised hole. 68% of its orbital is on one S, with 11% on another S nearby. The first S's bond to Ga, of 2.20 Å, lengthens by 0.06 Å, and its 2 bonds to Ca, of 2.77 to 2.83 Å, lengthen by between 0.15 and 0.29 Å. The S moves 0.20 Å out of the plane of those three.", "At a charge of +1 the defect can capture an electron from the conduction-band bottom, which frees 2.05 eV. The atoms then move, by 4.7 amu^½ Å in mass-weighted distance, and give 1.32 eV to phonons, so the emission peaks at 0.73 eV. Of that relaxation, 0.17 eV is the correction for the cell's size, mostly for the ions' polarisation beyond it. The motion and its forces are only those within the cell. By the forces that set off that motion, the phonons' mean energy is 25 meV, and so the Huang–Rhys factor is 52. That makes the band 0.43 eV wide at half its height in the cold, and 0.64 eV at 300 K. The two states' parabolas cross 0.10 eV up, which is the classical barrier to capture without light. Any error in HSE06's gap passes into these energies. This capture is at the level (+1/0), 1.90 eV above the valence-band top and 2.05 eV below the conduction-band bottom. That isn't among the levels above, since the state at a charge of 0 misses being stable by 0.24 eV where it comes nearest. In that state, with one unpaired electron and 81% of the atoms' spin on two S, one S atom nearby moves 1.9 Å, and then has 1 S at 2.03 Å. Stiff modes rule the phonons' mean energy, so the Huang–Rhys factor is a lower bound. The electron is taken from its band's edge, though by this method it first traps itself in this crystal, by perhaps 0.17 eV, which would lower the zero-phonon line by as much. In our tests in GaN, this method's emission peaks were 0.15 to 0.9 eV too low.", "These numbers aren't settled, and are only for information. Counted from the valence-band top, the runs put the level (−1/−2) at 1.76 eV.", "With the Fermi level less than 0.16 eV above the valence-band top, or less than 1.25 eV below the conduction-band bottom, its energy is below zero, so it would form until it had pushed the Fermi level back.", "The size correction reaches 2.1 eV, so the energy at a charge of −3 is less sure. The charge −2 is stable by only 0.24 eV, which is within this method's error, so it may not be stable at all. Only the nearest neighbours are listed, so longer bonds may be left out. HSE06 often makes so wide a gap too narrow, by a few tenths of an eV or, in the widest, by over 2 eV, so levels may lie further from one edge or both than is given, and one just inside the true gap may be missed. The edges' error also passes into the formation energies of charged states, and of those with a shallow or localised carrier."]}, "run_times": {"this_property": ["Our DFT code, r²SCAN single point (56 atoms, 2×2×2 k-mesh): 32 s on 4 vCPUs (AMD EPYC).", "Our DFT code, HSE06 single point with band energies (56 atoms, 4 k-points, bands at 4 k-points): 9.2 min on 32 vCPUs (AMD EPYC).", "Our DFT code, r²SCAN single point with band energies (56 atoms, 3×3×3 k-mesh, bands at 4 k-points): 23 s on 16 vCPUs (AMD EPYC).", "Our DFT code, r²SCAN DFPT Γ-point phonons, permittivity and Born charges with their ground state (56 atoms, 2×2×2 k-mesh, further k-points of its own for the field's response): 4.0 min on 16 vCPUs (AMD EPYC).", "pydefect, finite-size charge corrections, 68 runs: 1 to 3 s each on 4 vCPUs, summing to 2.4 min.", "Its runs, timed or not, include those on the perfect crystal, and any on an element, but not those behind its hull of competing phases."]}}